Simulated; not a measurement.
{"formula": "GdIBr", "space_group": "Pm", "property": "magnetic ground state among collinear orders", "method": {"name": "r²SCAN+rVV10", "program": "dft", "known_error": "On compounds whose moments are Gd's in our tests, it told rightly whether a magnet has a net moment or is an antiferromagnet in 74 of 88, and gave a net moment to 14 of the 68 antiferromagnets. Its competing phases and elements may have used any of our builds. Put on one zero, their energies agreed within 0.13 meV per atom in nine of ten, but about one magnetic run in fifty ended in another state."}, "notes": ["The moments are spins alone, and a site's is that within a sphere whose radius is about 0.4 of its atom's shortest bond.", "A label such as Gd1 counts that element's sites, in the structure's order.", "The values with spin–orbit coupling rest on a further run, with no atom moved and the spins started along c. All the others leave it out."], "caution": "Some of these results are doubtful; see the notes after them.", "structure": {"cell": {"a": 7.055, "b": 3.988, "c": 7.286, "beta": 91.83}, "sites": [["Gd", "1a", 0, 0, 0], ["Gd", "1b", 0.4154, 0.5, 0.0054], ["I", "1a", 0.3076, 0, 0.3145], ["I", "1b", 0.7943, 0.5, 0.2549], ["Br", "1a", 0.6234, 0, 0.7892], ["Br", "1b", 0.1019, 0.5, 0.7237]], "relaxed_in": "r²SCAN+rVV10", "starting_structure": "a calculated one from the Alexandria database"}, "values": {"magnetic_order": "antiferromagnetic", "kind_of_order_is_decided_in_this_method": true, "net_moment_μB_per_formula_unit": 0.0, "site_moments_μB": {"Gd1": [7.38, -7.38], "Gd2": [7.39, -7.39]}, "with_spin_orbit": {"sizes_of_spin_moments_μB": {"Gd": 7.36}}, "without_it_on_the_same_k_points": {"sizes_of_spin_moments_μB": {"Gd": 7.38}}, "list_of_orders_from_another_structure_or_filling": [{"order": "the ground state's order (spins opposed in 1/3 of the Gd–Gd pairs at 4.00 Å, 2/3 at 6.92 Å and all at 7.19 Å)", "energy_meV_per_magnetic_atom": -17.3}, {"order": "parallel spins", "energy_meV_per_magnetic_atom": 0}, {"order": "spins opposed in none of the Gd–Gd pairs at 4.00 Å, none at 6.92 Å and all at 7.19 Å", "energy_meV_per_magnetic_atom": 3.0}, {"order": "spins opposed in 2/3 of the Gd–Gd pairs at 4.00 Å, 1/3 at 6.92 Å and none at 7.19 Å", "energy_meV_per_magnetic_atom": 24}]}, "ground_state": {"method": "r²SCAN+rVV10", "program": "dft", "energy_above_hull_meV_per_atom": 53}, "notes_on_the_results": {"notes": ["By their coarse meshes of k-points, the list's energies can be several meV off.", "The runs in the list of orders had another structure, spin state or filling of the orbitals than the ground state, so their energies don't measure the coupling of its spins.", "The crystal's relaxation began in space group P3m1 with 3 atoms in the primitive cell, and didn't keep that symmetry.", "Spins are parallel out to 3.99 Å, and opposed in all of the Gd1–Gd2 pairs at 4.58 Å. The spins form (1 0 −1) layers 2.1 to 3.0 Å apart, two up and two down.", "This is the lowest state found from seven collinear starts. The list's distances and energies, per Gd, are from rougher runs with fewer k-points, on the structure to which parallel spins first relaxed. With the two compared states relaxed and with the full k-points, this state lies 2.8 meV per Gd below parallel spins. The list leaves out further states, from +25 up. In the list, the states at 0, +3.0 and +24 are metals.", "Parallel spins gain 200 meV per Gd by a distortion that changes the crystal's symmetry, to which an opposed order led, and the comparison allows for that.", "At its size, the gap in r²SCAN+rVV10 is typically 20 to 40% too narrow, by our tests, and can be under half the real one."]}}